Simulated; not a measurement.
{"material": "amorphous SiO₂/largely crystalline HfO₂ with an oxide layer of 75% V and 25% Ti", "family": "dipole layers between amorphous silica and largely crystalline hafnia", "design": {"dopant": "V", "codopant": "Ti", "share": 25}, "added_cations_1e14_per_cm2": {"Ti": 1.81, "V": 5.44}, "method": "Learned potentials made this structure. NEP89 quenched the two films, and PET-MAD relaxed them, and then, with every mass set to 25 u, melted the middle of the stack at 5000 K, held it at 3200 K for 4.5 ps, cooled it to 1400 K in 9 ps and then to 100 K, and relaxed it. r²SCAN at 500 eV (PAW, Γ point, dipole correction) then relaxed it for up to 12 steps, towards 0.12 eV/Å. Atoms tagged 0 stayed where the potentials put them, and those tagged 2 moved as one body. The undoped stacks' and crystalline oxides' values were calculated beforehand in the DFT code, with the same PAW files. A threshold shift is the vacuum step of a blank, which is the same stack with a layer of HfO₂, less this stack's.", "check_against_measurements": "This method missed its check: for six elements, differences between mean shifts were 0.32 V off, where 0.25 was allowed and predicting no change gives 0.44. That supports a large change's direction, and not its size. The other quantities are unchecked. Measured with Ti alone, in other stacks: about +0.25 V for 1 nm of its oxide (Maeng et al., Applied Physics Letters 96, 082905, 2010). No measured shift was compared for V.", "limits": "There is no silicon channel, gate metal or fixed charge, and the layer was put at the interface by hand. The potentials have no explicit long-range electrostatics. PET-MAD's energies favour large dipoles more than r²SCAN's do, so it probably exaggerates differences between layers. The slab's free faces can set its gap. The melt's height is fixed by an assumed volume for each oxide, which the added thickness mostly repeats.", "note": "This is one small glass. Its step scatters from glass to glass by 0.6 to 1.2 V, depending on the layer, so only the mean of many is a prediction. A state's shares are as the DFT code divides it among the atoms, and another division would give other shares.", "zero_of_the_shifts": "The blank only adds HfO₂ to HfO₂, which should shift nothing, yet its vacuum step lies 0.26 ± 0.05 V from that of the stack with no layer, for an unknown cause. So the zero of these shifts is unsure by about that much, and those from the blank were mostly more negative than the measured ones. This layer's mean shift is negative from the blank and positive from the stack with no layer, so the calculation doesn't show which way it moves a threshold.", "threshold_shift_of_all_cells_V": {"mean": -0.222, "standard_error": 0.061, "cells": 125, "mean_from_the_stack_with_no_layer": 0.061}, "r2SCAN": {"vacuum_step_hafnia_less_silica_eV": -1.294, "slab_gap_eV": 1.704, "highest_filled_state_shares": {"Si": 0.0, "O": 0.93, "Hf": 0.05, "V": 0.02, "Ti": 0.0}, "lowest_empty_state_shares": {"Si": 0.0, "O": 0.25, "Hf": 0.03, "V": 0.69, "Ti": 0.04}, "threshold_shift_V": -0.124, "largest_force_left_eV_per_angstrom": 0.086, "dopants": {"Ti": {"effective_coordination_number": 4.88, "oxygen_bond_angstrom": 1.897, "share_of_its_oxygens_on_Si": 0.44, "share_of_its_oxygens_on_Hf": 0.56}, "V": {"effective_coordination_number": 3.89, "oxygen_bond_angstrom": 1.72, "share_of_its_oxygens_on_Si": 0.21, "share_of_its_oxygens_on_Hf": 0.71}}, "Si_O_Si_bridges": 41, "oxygens_on_one_Si": 14, "O_O_bonds": 0}, "structure_from_the_learned_potentials": {"cell_angstrom": [10.5, 10.5, 30.0], "elements": "Si O O Si Si Si Si O O Si Si O Si O O O O O O Si O O Si O O O O Si O Si O Si O O O O O O Si O O O Si O Si O Si Si O Si O Si Si O O Si O O O O O O O Si O Si O O O O O O O O O Hf Hf Hf O O O Hf O Hf O Hf O Hf Hf Hf O O O Hf O O Hf Hf O O Hf Hf O O O Hf O O Hf O O Hf O O O O O Hf Hf O O Hf O O Hf O O Hf Hf O O O O O O O O O O O Hf O O O O O V O V O O O V O O O O V O O O O V Ti Ti O O O O O V", "tags": "000110000011010101110110011001011111011101001111100011011110010010101010121212222212222122112112112121211122111211212122112212222111211211211122111111111111111111111111111", "positions_angstrom": [[0.76, 0.581, 6.084], [4.452, 4.374, 8.25], [8.65, 3.185, 6.973], [3.455, 7.31, 12.365], [8.589, 5.348, 10.165], [4.683, 7.5, 6.783], [5.706, 1.906, 6.176], [0.191, 9.733, 6.79], [2.17, 0.05, 5.431], [8.631, 1.666, 6.384], [7.458, 8.581, 13.13], [3.708, 7.733, 10.81], [9.533, 9.768, 7.933], [8.812, 7.81, 12.866], [4.379, 6.017, 6.17], [7.106, 0.69, 11.207], [1.183, 1.844, 7.009], [1.896, 10.332, 10.774], [7.652, 4.498, 11.193], [6.887, 3.879, 12.498], [5.341, 3.475, 5.912], [5.57, 9.981, 9.482], [5.818, 6.357, 14.266], [3.704, 10.429, 7.686], [3.813, 7.754, 8.139], [0.194, 6.203, 13.423], [9.705, 6.158, 10.989], [9.352, 4.511, 7.576], [2.787, 3.875, 6.273], [1.66, 5.521, 13.63], [4.206, 8.718, 5.793], [8.008, 4.227, 17.649], [10.119, 9.881, 9.447], [1.449, 5.378, 17.376], [9.318, 4.29, 18.625], [4.677, 10.304, 11.971], [7.197, 1.58, 5.633], [6.647, 8.67, 11.704], [3.182, 4.403, 9.296], [6.557, 5.024, 13.623], [8.646, 0.603, 7.626], [3.61, 4.012, 10.78], [1.56, 3.396, 7.22], [2.054, 3.38, 8.766], [2.927, 7.396, 9.412], [2.398, 6.098, 12.291], [10.08, 7.107, 12.226], [4.192, 2.607, 11.306], [1.57, 8.239, 9.262], [7.62, 7.162, 7.932], [9.89, 1.242, 5.39], [4.726, 0.668, 8.716], [5.975, 10.003, 11.063], [3.175, 1.939, 12.414], [8.622, 8.436, 7.929], [0.813, 9.212, 10.298], [7.562, 6.478, 9.456], [4.232, 1.623, 9.973], [4.724, 6.744, 13.139], [9.582, 4.357, 9.173], [0.354, 4.46, 6.941], [0.451, 8.347, 11.622], [4.675, 0.869, 5.456], [4.265, 4.461, 6.625], [5.729, 10.418, 16.366], [3.661, 10.243, 6.061], [2.516, 5.854, 9.328], [8.454, 5.859, 7.348], [7.437, 5.706, 17.31], [5.608, 1.663, 7.793], [5.574, 3.043, 12.013], [6.298, 7.531, 7.045], [4.214, 3.235, 19.196], [6.552, 1.573, 24.607], [3.523, 0.703, 15.078], [5.114, 1.572, 23.081], [2.649, 6.719, 16.713], [10.37, 5.067, 23.077], [6.226, 10.321, 22.795], [8.997, 5.066, 24.545], [3.7, 6.827, 22.602], [10.364, 1.572, 23.078], [1.25, 3.468, 19.365], [5.112, 8.573, 23.087], [3.698, 10.325, 22.599], [7.699, 10.32, 24.179], [8.958, 3.312, 22.594], [1.738, 1.791, 18.251], [7.702, 6.82, 24.18], [7.703, 3.317, 24.177], [8.595, 10.362, 19.307], [10.233, 4.95, 21.021], [3.741, 8.577, 24.559], [2.947, 3.682, 20.54], [2.492, 6.148, 14.859], [8.952, 6.822, 22.595], [3.892, 10.368, 20.092], [7.005, 10.402, 20.772], [1.3, 8.572, 24.606], [4.822, 4.923, 20.992], [2.449, 6.822, 24.184], [9.154, 3.306, 20.46], [6.235, 3.32, 22.786], [7.626, 1.949, 20.6], [7.652, 8.553, 20.952], [6.022, 3.276, 20.162], [0.986, 3.32, 22.786], [6.558, 5.068, 24.607], [7.387, 9.978, 17.57], [9.511, 6.857, 19.32], [10.22, 1.981, 17.655], [2.451, 3.32, 24.181], [6.739, 7.707, 14.281], [3.03, 8.609, 19.749], [0.978, 6.822, 22.793], [0.736, 10.366, 18.699], [0.976, 10.323, 22.793], [4.106, 7.01, 20.221], [2.447, 10.323, 24.183], [8.993, 8.572, 24.55], [5.088, 8.782, 21.04], [1.856, 2.166, 14.616], [3.742, 1.572, 24.556], [3.708, 3.318, 22.598], [0.575, 5.586, 19.137], [6.227, 6.823, 22.796], [1.306, 5.069, 24.607], [10.363, 8.572, 23.079], [5.118, 5.069, 23.083], [2.887, 8.674, 13.146], [3.505, 0.436, 17.992], [7.546, 4.635, 20.657], [8.949, 10.322, 22.593], [5.239, 1.376, 20.993], [6.872, 3.331, 18.335], [6.553, 8.571, 24.61], [10.261, 1.464, 20.87], [0.783, 8.235, 15.408], [1.3, 1.575, 24.608], [4.173, 6.6, 18.084], [8.086, 6.697, 20.587], [6.196, 6.728, 19.383], [3.746, 5.071, 24.552], [8.992, 1.567, 24.552], [5.262, 6.178, 15.798], [10.35, 1.96, 14.89], [0.419, 9.042, 17.026], [10.464, 8.98, 20.884], [6.001, 6.662, 17.578], [6.552, 8.158, 17.179], [8.124, 0.905, 16.372], [1.649, 3.925, 13.778], [9.339, 2.083, 16.24], [7.831, 2.707, 13.151], [2.406, 5.702, 20.166], [3.422, 8.753, 16.05], [9.253, 9.031, 17.135], [10.192, 10.373, 20.052], [1.245, 7.832, 17.893], [9.634, 0.925, 12.083], [2.574, 1.421, 20.202], [8.526, 3.634, 16.225], [8.147, 1.034, 12.586], [2.888, 0.068, 12.224], [2.025, 9.387, 14.783], [1.563, 0.278, 13.61], [5.998, 10.291, 19.046], [1.293, 10.427, 16.289], [7.731, 10.121, 13.621], [2.215, 2.566, 16.489], [4.082, 10.372, 16.44]]}, "structure_after_r2SCAN": {"cell_angstrom": [10.5, 10.5, 30.0], "elements": "Si O O Si Si Si Si O O Si Si O Si O O O O O O Si O O Si O O O O Si O Si O Si O O O O O O Si O O O Si O Si O Si Si O Si O Si Si O O Si O O O O O O O Si O Si O O O O O O O O O Hf Hf Hf O O O Hf O Hf O Hf O Hf Hf Hf O O O Hf O O Hf Hf O O Hf Hf O O O Hf O O Hf O O Hf O O O O O Hf Hf O O Hf O O Hf O O Hf Hf O O O O O O O O O O O Hf O O O O O V O V O O O V O O O O V O O O O V Ti Ti O O O O O V", "tags": "000110000011010101110110011001011111011101001111100011011110010010101010121212222212222122112112112121211122111211212122112212222111211211211122111111111111111111111111111", "positions_angstrom": [[0.76, 0.581, 6.084], [4.452, 4.374, 8.25], [8.65, 3.185, 6.973], [3.508, 7.297, 12.225], [8.612, 5.369, 10.149], [4.683, 7.5, 6.783], [5.706, 1.906, 6.176], [0.191, 9.733, 6.79], [2.17, 0.05, 5.431], [8.631, 1.666, 6.384], [7.483, 8.565, 13.024], [3.749, 7.797, 10.696], [9.533, 9.768, 7.933], [8.847, 7.773, 12.909], [4.379, 6.017, 6.17], [7.225, 0.692, 11.098], [1.183, 1.844, 7.009], [1.979, 10.303, 10.664], [7.715, 4.521, 11.202], [6.95, 3.869, 12.477], [5.341, 3.475, 5.912], [5.617, 9.987, 9.42], [5.794, 6.338, 14.118], [3.704, 10.429, 7.686], [3.813, 7.754, 8.139], [0.258, 6.211, 13.352], [9.724, 6.234, 10.922], [9.352, 4.511, 7.576], [2.787, 3.875, 6.273], [1.727, 5.515, 13.407], [4.206, 8.718, 5.793], [8.241, 4.247, 17.352], [10.12, 9.904, 9.443], [1.804, 5.425, 17.096], [9.561, 4.4, 18.303], [4.833, 10.321, 11.934], [7.197, 1.58, 5.633], [6.767, 8.649, 11.55], [3.182, 4.402, 9.288], [6.591, 4.986, 13.613], [8.646, 0.603, 7.626], [3.633, 4.015, 10.766], [1.56, 3.396, 7.22], [2.054, 3.38, 8.766], [2.896, 7.389, 9.369], [2.368, 6.172, 12.052], [10.111, 7.137, 12.191], [4.251, 2.625, 11.274], [1.51, 8.187, 9.236], [7.62, 7.162, 7.932], [9.89, 1.242, 5.39], [4.726, 0.668, 8.716], [6.091, 10.007, 10.975], [3.275, 1.926, 12.39], [8.622, 8.436, 7.929], [0.822, 9.22, 10.266], [7.551, 6.471, 9.447], [4.231, 1.604, 9.975], [4.784, 6.613, 12.884], [9.582, 4.357, 9.173], [0.354, 4.46, 6.941], [0.444, 8.417, 11.62], [4.675, 0.869, 5.456], [4.265, 4.461, 6.625], [6.049, 10.526, 16.106], [3.661, 10.243, 6.061], [2.506, 5.845, 9.296], [8.454, 5.859, 7.348], [7.483, 5.634, 16.979], [5.608, 1.663, 7.793], [5.645, 3.046, 11.95], [6.298, 7.531, 7.045], [4.49, 3.346, 18.916], [6.841, 1.678, 24.321], [3.738, 0.656, 14.848], [5.403, 1.677, 22.795], [2.99, 6.731, 16.358], [10.658, 5.172, 22.791], [6.515, 10.426, 22.508], [9.286, 5.171, 24.259], [3.989, 6.932, 22.316], [10.653, 1.677, 22.792], [1.524, 3.578, 19.072], [5.4, 8.678, 22.801], [3.987, 10.43, 22.313], [7.988, 10.426, 23.893], [9.247, 3.417, 22.308], [2.008, 1.897, 17.976], [7.991, 6.925, 23.894], [7.991, 3.422, 23.891], [8.9, 10.457, 19.047], [10.47, 5.074, 20.716], [4.029, 8.682, 24.273], [3.218, 3.775, 20.261], [2.697, 6.073, 14.55], [9.241, 6.927, 22.309], [4.136, 10.475, 19.87], [7.286, 10.452, 20.497], [1.589, 8.677, 24.32], [5.092, 5.028, 20.714], [2.738, 6.927, 23.898], [9.43, 3.395, 20.149], [6.524, 3.425, 22.5], [7.919, 2.025, 20.367], [7.968, 8.618, 20.646], [6.303, 3.344, 19.89], [1.274, 3.425, 22.5], [6.846, 5.173, 24.321], [7.686, 9.982, 17.326], [9.76, 6.943, 18.988], [10.488, 2.034, 17.434], [2.74, 3.425, 23.894], [6.657, 7.722, 14.118], [3.217, 8.734, 19.684], [1.267, 6.927, 22.507], [1.064, 10.417, 18.5], [1.265, 10.428, 22.507], [4.299, 7.115, 20.03], [2.736, 10.428, 23.897], [9.281, 8.677, 24.264], [5.414, 8.914, 20.75], [2.092, 2.192, 14.322], [4.031, 1.677, 24.27], [3.996, 3.423, 22.312], [0.868, 5.717, 18.819], [6.516, 6.928, 22.51], [1.594, 5.174, 24.32], [10.652, 8.678, 22.793], [5.407, 5.174, 22.796], [3.044, 8.668, 13.034], [3.793, 0.505, 17.757], [7.811, 4.713, 20.35], [9.237, 10.428, 22.306], [5.51, 1.46, 20.711], [7.198, 3.281, 18.096], [6.841, 8.676, 24.323], [10.559, 1.56, 20.595], [1.264, 8.102, 15.419], [1.588, 1.68, 24.322], [4.409, 6.767, 17.94], [8.425, 6.751, 20.319], [6.504, 6.801, 19.154], [4.035, 5.176, 24.265], [9.281, 1.672, 24.266], [5.164, 6.24, 15.631], [10.601, 1.955, 14.634], [0.751, 8.994, 16.99], [10.718, 9.035, 20.63], [6.198, 6.735, 17.443], [6.821, 8.188, 16.928], [8.477, 0.847, 16.086], [1.719, 3.92, 13.479], [9.623, 2.09, 15.992], [7.885, 2.681, 13.106], [2.653, 5.8, 19.938], [3.755, 8.808, 15.916], [9.591, 8.987, 16.998], [10.475, 10.452, 19.823], [1.573, 7.793, 17.869], [9.719, 0.909, 12.036], [2.844, 1.549, 19.945], [8.768, 3.616, 15.945], [8.221, 1.028, 12.509], [3.018, 0.01, 12.094], [2.284, 9.454, 14.717], [1.721, 0.245, 13.468], [6.31, 10.366, 18.755], [1.506, 10.419, 16.128], [7.754, 10.109, 13.5], [2.495, 2.585, 16.19], [4.41, 10.429, 16.226]]}, "run_times": ["melt and quench of 2 cells with the learned potential PET-MAD, 64 runs (171 atoms): 2,806 to 5,474 s each on 4 vCPUs (AMD EPYC, Intel Xeon).", "r²SCAN relaxation, 127 runs (171 atoms): 115 to 875 s each on 16 vCPUs (AMD EPYC, Intel Xeon).", "HSE06 single point, 4 runs (171 atoms): 516 to 1,240 s each on 16 vCPUs (AMD EPYC, Intel Xeon)."]}